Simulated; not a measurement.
{"formula": "CsPbBr3", "space_group": "Pnma", "property": "surface energy and band edges", "of": {"face": "(0 1 0)", "termination": "half a plane of Pb, with Br at 0.42 Å beneath it as cut"}, "method": {"name": "r²SCAN+rVV10 on a slab, with HSE06 for the band edges that are marked so", "program": "dft", "known_error": "In our tests on ten faces, ionisation energies were on average 0.4 eV off in HSE06 and 0.8 in r²SCAN, and up to 1.1 and 1.7 too low (MgO), and seven faces' affinities 0.3 and 0.4 eV off on average, and up to 0.9 and 1.2; the surface energy is untested."}, "notes": ["The cut leaves half of one plane on each side, and a face that ends in a whole plane can have very different values. The measurements needn't be of this ending.", "The cut breaks 9.0 Pb–Br (2.98 to 3.00 Å) and 6.0 Cs–Br (3.90 Å) bonds per nm², for the two new faces together.", "The slab is bare and stoichiometric. A learned potential (PET-OMat) chose its cut and starting positions, from which r²SCAN+rVV10 relaxed it, with its middle held. A reconstruction may have been missed.", "The remaining notes are on the crystal's structure and ground state.", "A real form can lie above another if it is made at high pressure or temperature. DFT can also misrank two forms, as r²SCAN puts rutile above anatase, and hcp Co above bcc.", "Without spin–orbit coupling, the gap in r²SCAN+rVV10 of a halide of Tl or Pb is typically about 10% too narrow.", "With spin–orbit coupling a gap in r²SCAN+rVV10 is usually too narrow, so it needn't be nearer the real one than the gap without."], "caution": "The crystal's structure or ground state is in some doubt; see the notes after the results.", "structure": {"cell": {"a": 8.435, "b": 11.732, "c": 7.909}, "sites": [["Cs", "4c", 0.0725, 0.25, 0.4746], ["Pb", "4a", 0, 0, 0], ["Br", "4c", 0.4957, 0.25, 0.5696], ["Br", "8d", 0.196, 0.5361, 0.6892]], "relaxed_in": "r²SCAN+rVV10", "starting_structure": "a measured one from the Crystallography Open Database", "slab": {"atoms": 40, "thickness_A": 23.5, "surface_cell": {"a": 7.91, "b": 8.44, "gamma": 90.0}}}, "values": {"surface_energy_J_per_m2": 0.31, "ionisation_energy_eV": 5.09, "electron_affinity_eV": 2.76, "ionisation_energy_hse06_eV": 5.25, "electron_affinity_hse06_eV": 2.62, "gap_at_face_eV": 2.33, "tensile_surface_stress_averaged_over_directions_N_per_m": 0.1, "outer_atoms_move_out_from_slab_middle_A": {"Pb": -0.12}}, "measured": ["The measured ionisation energy is 6.53 eV, from a fit of the calculated density of states, by ultraviolet photoemission, on a film (Tao et al., arXiv:1902.06646, 2019).", "Measured on CsPbBr3 (Pnma): ionisation energy 5.8 eV (film).", "Measured on CsPbBr3 (orthorhombic perovskite, Pnma): ionisation energy 6.53 eV (film, UPS with fitted band onset).", "Measured on CsPbBr3 (perovskite, Pnma): ionisation energy 5.5 eV (film, ultraviolet photoelectron spectroscopy)."], "ground_state": {"method": "r²SCAN+rVV10", "program": "dft", "energy_above_hull_meV_per_atom": 14, "magnetic_order": "none"}, "notes_on_the_results": {"notes": ["The values leave out spin–orbit coupling, which takes the crystal's gap from 2.33 to 1.24 eV, and can move both band edges.", "Another cut of this face gives 0.23 J/m², as the mean of its two sides.", "The remaining notes are on the crystal's structure and ground state.", "The crystal lies 14 meV per atom above another structure of this formula, one from the Materials Project in space group Pnma too but with its atoms arranged differently."]}, "run_times": {"this_property": ["The learned potential PET-OMat, first guess at the structure, which DFT may not use (20 atoms): 12 s on 4 vCPUs (Intel Xeon).", "The learned potential PET-OMat, screening and relaxations of candidate slabs, 3 runs (at most 128 atoms): from 32 s (1 face) to 5.5 min (13 faces) on 16 vCPUs (Intel Xeon), summing to 7.2 min.", "r²SCAN+rVV10 relaxation in a fixed cell, 3 runs (cell with vacuum): from 1.7 min (20 atoms, 6 k-points, 5 steps) to 6.3 min (40 atoms, 4 k-points, 6 steps) on 4 vCPUs, summing to 11 min.", "r²SCAN+rVV10 single point (40 atoms, 6 k-points, cell with vacuum): 29 s on 16 vCPUs (Intel Xeon Platinum 8488C).", "r²SCAN+rVV10 single point, 5 runs: from 12 s (20 atoms, 18 k-points) to 73 s (40 atoms, 6 k-points, cell with vacuum) on 4 vCPUs (Intel Xeon), summing to 2.9 min.", "r²SCAN+rVV10 single point, 6 runs (cell with vacuum): from 19 s (20 atoms, 9 k-points) to 57 s (60 atoms, 6 k-points) on 16 vCPUs (Intel Xeon), summing to 3.4 min.", "r²SCAN+rVV10 single point, 2 runs (20 atoms, 4 k-points, cell with vacuum): 34 to 41 s each on 4 vCPUs (Intel Xeon).", "r²SCAN+rVV10 relaxation in a fixed cell, 4 runs (cell with vacuum): from 19 s (40 atoms, 6 k-points, 5 steps) to 87 s (60 atoms, 4 k-points, 5 steps) on 16 vCPUs, summing to 3.5 min.", "r²SCAN+rVV10 single point with band energies, 3 runs (cell with vacuum): from 86 s (40 atoms, 9 k-points, bands at 16 k-points) to 2.4 min (60 atoms, 6 k-points, bands at 14 k-points) on 16 vCPUs (Intel Xeon), summing to 5.4 min.", "r²SCAN+rVV10 single point with band energies, 2 runs (20 atoms, bands at 1 k-point): 16 s (12 k-points) and 25 s (18 k-points) on 4 vCPUs (Intel Xeon).", "HSE06 single point with band energies (20 atoms, 18 k-points, bands at 1 k-point): 31 s on 32 vCPUs (Intel Xeon).", "HSE06 single point, 3 runs (4 k-points, cell with vacuum): from 43 s (20 atoms) to 3.4 min (40 atoms) on 16 vCPUs (Intel Xeon), summing to 5.0 min.", "Together these used 8.0 vCPU-hours.", "These runs were for 4 cuts of its faces together."]}}